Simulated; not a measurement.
{"formula": "K3Bi", "space_group": "Fm-3m", "property": "band gap under pressure", "method": {"name": "r²SCAN+rVV10, from cells of slightly less and more volume with the shape and atoms relaxed, at 0 K", "program": "dft", "known_error": "In our tests of r²SCAN on nine mostly stiff crystals without moments, the gap's dE/d ln V was on average 1.0 eV from the measured one and its dE/dP 7 meV per GPa, though a soft crystal's error per GPa can be many times that."}, "notes": ["The remaining notes are on the crystal's structure and ground state.", "The ground state's two gaps alone don't show whether spin–orbit coupling has inverted the bands.", "Without spin–orbit coupling, the gap in r²SCAN+rVV10 of a compound of Pb, Bi or Po can be far wider than the real one, as it is in PbTe and Bi₂Te₃.", "With spin–orbit coupling a gap in r²SCAN+rVV10 is usually too narrow, unless the bands are inverted, so it needn't be nearer the real one than the gap without."], "caution": "Some of these results are doubtful; see the notes after them.", "values": {"gap_slope_with_pressure_meV_per_GPa": 244, "gap_slope_with_log_volume_eV": -3.48, "least_direct_gap_slope_with_log_volume_eV": -3.48, "hydrostatic_bulk_modulus_GPa": 14.3}, "structure": {"cell": {"a": 8.528}, "sites": [["K", "4a", 0, 0, 0], ["K", "8c", 0.25, 0.25, 0.25], ["Bi", "4b", 0.5, 0.5, 0.5]], "relaxed_in": "r²SCAN+rVV10", "starting_structure": "a calculated one from the Materials Project"}, "ground_state": {"method": "r²SCAN+rVV10", "program": "dft", "energy_above_hull_meV_per_atom": 0, "band_gap_eV": 0.79, "band_gap_with_spin_orbit_eV": 0.38, "magnetic_order": "none"}, "notes_on_the_results": {"notes": ["With 2% less and more volume (steps of 0.02 in ln V), and the shape and atoms relaxed, the pressure changes by +0.30 and −0.27 GPa, which is a bulk modulus of 14.3 GPa.", "The r²SCAN+rVV10 gap changes by +71 meV when squeezed and by −68 meV when stretched, so dE/d ln V is −3.48 eV and dE/dP is 243.9 meV per GPa.", "The gap stays direct, so the least direct gap has nearly the same slope.", "Spin–orbit coupling more than halves the gap in r²SCAN+rVV10, so these values, which leave it out, may be far off."]}, "run_times": {"this_property": ["r²SCAN+rVV10 relaxation in a fixed cell, 3 runs (4 atoms, 6×6×6 k-mesh, 1 step): 11 s each on 4 vCPUs (Intel Xeon), summing to 33 s.", "r²SCAN+rVV10 single point with band energies, 3 runs (4 atoms, bands at 22 k-points): from 10 s (5×5×5 k-mesh) to 11 s (6×6×6 k-mesh) on 4 vCPUs (Intel Xeon), summing to 31 s.", "Together these used 4.3 vCPU-minutes."]}}